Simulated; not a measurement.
{"formula": "AlO(OH)", "space_group": "Pnma", "property": "the elastic constants, and the bulk, shear and Young's moduli", "method": {"name": "small strains, starting from the crystal as relaxed in MS2", "program": "VASP 6.6.1", "run_in": "MS2", "as_run": ["VASP strained the relaxed crystal, in MS2."], "in_general": "The cell is strained slightly along each independent direction, its atoms are relaxed, and the elastic constants are read from the stresses, in the ground state's own method and magnetic order. The moduli are Hill's means for a dense polycrystal at 0 K. They say how a perfect crystal gives at first, and nothing of when it yields or breaks. Our DFT code, VASP or ABINIT gives the forces and stresses, and our own scripts fit the constants to them. Outside our DFT code they also relax the atoms, and they correct VASP's stress for its cutoff."}, "notes": ["VASP strained the relaxed crystal, in MS2."], "values": {"bulk_modulus_in_GPa": 156, "shear_modulus_in_GPa": 117, "Young's_modulus_in_GPa": 280}, "structure": {"cell": {"a": 9.414, "b": 2.842, "c": 4.427}, "sites": [["Al", "4c", 0.1457, 0.25, 0.0442], ["O", "4c", 0.3002, 0.25, 0.7844], ["O", "4c", 0.447, 0.25, 0.3052], ["H", "4c", 0.4148, 0.25, 0.093]], "relaxed_in": "MS2", "starting_structure": "a measured one from the Crystallography Open Database"}, "notes_on_the_results": {"notes": ["Elastic constants in GPa (atoms relaxed under strains of about 1%, x along a and y in the plane of a and b): C₁₁ = 332, C₁₂ = 96.6, C₁₃ = 76.9, C₂₂ = 393, C₂₃ = 51.0, C₃₃ = 254, C₄₄ = 96.0, C₅₅ = 118, C₆₆ = 126.", "A polycrystal, by Hill's mean: bulk modulus 156 GPa, shear modulus 117 GPa, Young's modulus 280 GPa, Poisson's ratio 0.20."]}, "run_times": {"this_calculation": ["The learned potential PET-OMat, finite-difference Hessian to precondition DFT's relaxation, 7 runs (16 atoms): 10 to 13 s each on 4 vCPUs (AMD EPYC), summing to 84 s.", "VASP, MS2 relaxation in a fixed cell for the elastic constants, 7 runs (16 atoms, 160 k-points): from 70 s (2 steps) to 3.5 min (4 steps) on 16 vCPUs (AMD EPYC), summing to 19 min.", "Together these used 5.1 vCPU-hours."]}}